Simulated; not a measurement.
{"property": "adsorption energy", "adsorbate": "Ir(acac)3", "adsorbate_name": "tris(acetylacetonato)iridium", "adsorbate_formula": "C15H21IrO6", "surface": "bare Ir(111)", "series": ["Adsorption of compounds of Ir on bare Ir(111), changing the ligands"], "definition": "The energy of the slab with one adsorbate, less those of the relaxed clean slab and the free adsorbate, so that a negative one means binding. It has no zero-point, thermal or spin–orbit term.", "method": "Plane-wave PAW DFT, with a dipole correction and Gaussian smearing of 0.2 eV, extrapolated to none. r²SCAN+rVV10 relaxed the slabs at a cutoff of 570 eV with a shifted 2×2 mesh, and their energies are single points with a shifted 3×3 mesh. rev-vdW-DF2 and vdW-DF2 each relaxed the lowest structure and its references again, with no search of its own (so a looser form may be lower in it) and with the slab scaled to its own lattice, at 510 eV (570 for vdW-DF2). The free adsorbate is in a box, at Γ with 0.01 eV of smearing, relaxed from a conformer that the learned potential OrbMol chose. The DFT code's cutoffs are the middle of a smooth edge, and its single points have its search for lower electronic states. The slab's runs have no spin.", "slab": "The slab was cut from the bulk crystal, with 4 atomic layers. The lowest 2 are held at the bulk's places. Its pattern was then repeated in a wider cell. Its cell has 100 Ir, and one adsorbate on one side, which is 0.63 per nm².", "search": "The learned potential PET-MAD with D3 and another learned potential proposed poses from 240 starts and 64 further moves. DFT took a few steps in 10 trials, and went on to relax 1. The search was for the whole molecule, and didn't look for its reactions, whose products may lie much lower. Starts were put in contact, so a barrier may lie between the gas and a structure here.", "known_errors": "Against 16 measured energies of NH₃ and small organic molecules on Cu, Ag, Au and Pt, r²SCAN+rVV10 failed our check. It missed them by 0.22 eV on average (31% of their mean), always binding too strongly, and changes between like cases by 0.22 eV (42%). The other methods' errors in the energies were 11% in rev-vdW-DF2, 34% in vdW-DF2 and 55% in RPBE (4 cases). None of those adsorbates had Ir. Against the RPA on its own structures, on Cu, Ru, Mo and TiN, r²SCAN+rVV10 bound molecules more strongly by 0.42 eV on average (44%, in 38 cases), and atoms and radicals by 0.45 eV (12%, in 17). rev-vdW-DF2 did so by 21% and 13%. In 70 random cases, two searches that were at least as thorough as this one differed by over 0.05 eV in five (by up to 1.2 eV, or about 50%), and in a sixth only one of them found a minimum with the molecule whole. So a lower structure is missed in a few per cent or more. In 25 cases, 1.3 to 2 times the area moved the energy by 0.02 eV on average (1%), and 0.19 at most. On ten metallic faces two more held layers moved CO's and O's energies by 0.06 eV on average (2%), and by 0.13 at most. ", "in_r²SCAN+rVV10": {"geometry": {"about": "A bond here is a distance within 0.4 Å of the sum of two covalent radii, or 0.3 Å with H.", "binding": "3 of its O are each bonded to 1 Ir of the surface; 5 of its C are each bonded to 1 Ir of the surface.", "bonds_to_the_surface": {"adsorbate O (which had bonds to 1 C and 1 Ir) to surface Ir": {"ang": [2.03, 2.07, 2.19], "bond_index_ICOBI": [0.38, 0.35, 0.27]}, "adsorbate C (which had bonds to 2 C and 1 H) to surface Ir": {"ang": [2.16, 2.18], "bond_index_ICOBI": [0.43, 0.47]}, "adsorbate C (which had bonds to 2 C and 1 O) to surface Ir": {"ang": [2.17, 2.18, 2.19], "bond_index_ICOBI": [0.56, 0.58, 0.42]}}, "height_of_its_lowest_O_over_the_outermost_Ir_ang": 1.96, "its_most_changed_bonds_free_and_adsorbed_ang": {"C–O": [[1.276, 1.442], [1.276, 1.435], [1.276, 1.4], [1.276, 1.265]], "C–C": [[1.4, 1.503], [1.399, 1.484], [1.4, 1.453], [1.4, 1.442]], "Ir–O": [[2.004, 2.079], [2.003, 2.063], [2.003, 2.046], [2.003, 2.018]]}, "largest_move_in_the_slab_but_for_H_ang": {"Ir": 0.19}, "shortest_distance_to_its_periodic_images_ang": 4.66}, "parts_of_the_energy_eV": {"straining_the_slab": 0.7, "straining_the_adsorbate": 6.86, "between_its_periodic_images_without_the_slab": 0.01, "joining_the_two_in_those_shapes": -10.19}, "rVV10's_term_within_the_whole_eV": -1.87, "bader_charges_e": {"net_on_the_adsorbate's_atoms": -0.73, "at_its_closest_bonds_before_and_after": {"adsorbate C (which had bonds to 2 C and 1 H)": [-0.05, -0.07], "adsorbate C (which had bonds to 2 C and 1 O)": [0.8, 0.41], "adsorbate O (which had bonds to 1 C and 1 Ir)": [-1.14, -1.0], "surface Ir": [-0.07, 0.23]}}, "dipole_of_the_free_adsorbate_debye": 0.01, "work_function_clean_and_covered_eV": [5.62, 3.83], "d_band_centre_of_the_clean_site_from_the_fermi_level_eV": {"Ir": -2.31}, "structure": {"about": "In Å, from the slab's nearest atom, with z along the outward normal.", "cell_ang": [[13.555, 0.0, 0.0], [-6.777, 11.739, 0.0], [0.0, 0.0, 31.0]], "adsorbate": ["Ir 1.06 -1.23 3.15", "C -2.33 0.39 3.18", "C -1.73 -0.45 2.07", "O -0.32 -0.18 1.99", "C -1.96 -1.93 2.15", "C -1.39 -2.70 3.24", "C -1.98 -4.02 3.60", "O -0.44 -2.30 3.98", "H -1.89 0.10 4.14", "H -2.13 1.44 3.01", "H -3.41 0.24 3.22", "H -3.04 -2.14 2.18", "H -2.95 -4.18 3.14", "H -2.04 -4.12 4.69", "H -1.31 -4.80 3.23", "C 3.60 -2.34 6.37", "C 2.70 -1.50 5.52", "O 2.29 -2.10 4.47", "C 2.40 -0.19 5.90", "C 1.55 0.71 5.25", "C 1.36 2.10 5.78", "O 0.87 0.46 4.20", "H 3.99 -1.80 7.23", "H 3.05 -3.22 6.72", "H 4.43 -2.71 5.77", "H 2.88 0.17 6.81", "H 1.74 2.81 5.04", "H 1.88 2.25 6.72", "H 0.30 2.30 5.90", "C 5.00 -0.93 2.92", "C 3.81 -1.51 2.21", "O 2.77 -0.58 2.19", "C 3.66 -2.95 2.20", "C 2.42 -3.75 2.09", "C 2.20 -4.83 3.13", "O 1.27 -2.90 1.99", "H 4.72 -0.74 3.96", "H 5.28 0.04 2.49", "H 5.87 -1.59 2.87", "H 4.50 -3.49 2.64", "H 2.05 -4.38 4.11", "H 1.33 -5.43 2.87", "H 3.07 -5.50 3.16"], "nearest_atoms_of_the_slab": ["Ir 0.00 0.00 0.00", "Ir 1.29 -2.41 -0.02", "Ir 4.11 -2.32 0.19", "Ir 2.68 -4.68 0.15", "Ir -2.66 0.00 0.16", "Ir -1.43 -2.44 0.09", "Ir 2.70 -0.01 0.07", "Ir -4.13 -2.38 -0.01", "Ir 5.48 0.02 -0.01", "Ir -0.05 -4.77 -0.02", "Ir 5.44 -4.73 0.00", "Ir 6.78 -2.37 0.00", "Ir -2.74 -4.75 0.00", "Ir -1.37 2.38 0.00", "Ir 1.35 -7.06 0.01", "Ir 4.06 2.34 0.01", "Ir 1.35 2.36 0.00", "Ir 4.05 -7.05 0.01", "Ir -4.07 2.32 0.01", "Ir 6.78 2.35 0.01", "Ir 8.15 -0.01 0.00"]}}, "as_the_other_functionals_relaxed_it": {"rev-vdW-DF2": {"lattice_longer_by_percent": 0.6, "bond_from_its_O_to_Ir_ang": 2.04}, "vdW-DF2": {"lattice_longer_by_percent": 4.0, "bond_from_its_O_to_Ir_ang": 2.1}}, "orbital_levels_from_the_vacuum_eV": {"about": "An empty level within 1.2 eV of the vacuum is left out.", "r²SCAN+rVV10": {"free_adsorbate": {"highest_filled": -4.55, "lowest_empty": -1.73}}}, "runs_below": "They are those on the slab with its adsorbate, and any that ran out of memory. The references' had like inputs, and are left out with their warnings. The first steps were stopped after six on purpose, which the DFT code can call a failure.", "run_times": ["relaxations with a learned potential, and not DFT (143 atoms): 67 s on one shared H100.", "search for poses with the learned potential PET-MAD-S 1.6.0 and D3 (143 atoms): 3,162 s on 16 vCPUs (AMD EPYC).", "run in the DFT code that needed more memory, 7 runs: 48 to 251 s each on 8 vCPUs (AMD EPYC).", "r²SCAN+rVV10 first steps from several poses in the DFT code, 3 runs (143 atoms): 877 to 1,856 s each on 16 vCPUs (AMD EPYC).", "r²SCAN+rVV10 relaxation (143 atoms): 902 s on 16 vCPUs (AMD EPYC).", "r²SCAN+rVV10 single point (143 atoms): 861 s on 32 vCPUs (AMD EPYC).", "rev-vdW-DF2 relaxation (143 atoms): 779 s on 16 vCPUs (AMD EPYC).", "rev-vdW-DF2 single point (143 atoms): 121 s on 32 vCPUs (AMD EPYC).", "vdW-DF2 relaxation (143 atoms): 1,763 s on 16 vCPUs (Intel Xeon).", "vdW-DF2 single point (143 atoms): 124 s on 32 vCPUs (AMD EPYC)."]}